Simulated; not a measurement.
{"formula": "RbPuH2Cl8", "space_group": "P-1", "property": "effective masses", "method": {"name": "r²SCAN+rVV10 without spin–orbit coupling or phonons, as the bare bands' conductivity masses, averaged over each edge's carriers at 300 K", "program": "The DFT code and BoltzTraP2 26.3.1"}, "notes": ["A carrier's mass is the harmonic mean over directions.", "The distance to the next band is the least at one k-point, among the states within 0.1 eV of the edge.", "A density-of-states mass is that of one band with both spins which would hold as many carriers.", "The moments are held in their order, which a real crystal may have lost at 300 K. Another order, even of nearly the same energy, can halve or double a heavy mass.", "Values are capped at 50 mₑ. A heavier mass is only rough, and the interpolation's noise can make it far too light.", "In reality an actinide's 5f bands are much changed by spin–orbit coupling and by correlation, which are left out, so the figures for any edge that is made of them are only a rough guide.", "Coordinates of k are in the reciprocal axes of the conventional cell.", "The remaining notes are on the crystal's structure and ground state.", "A partly filled 5f shell has several states in r²SCAN, and a calculation can end in one that is up to 0.1 eV per atom above the lowest, with another gap and another ranking of the magnetic orders.", "r²SCAN puts the filled 5f levels of plutonium too high and the empty ones too low, so the real gap may be much wider than r²SCAN's, as it was by 1.5 to 2 eV in our tests of three dioxides.", "r²SCAN+rVV10 can choose the wrong magnetic order, or give one to a crystal that really has none."], "caution": "Some of these results are doubtful; see the notes after them.", "structure": {"cell": {"a": 6.322, "b": 6.216, "c": 9.107, "alpha": 79.25, "beta": 74.7, "gamma": 77.95}, "sites": [["Rb", "1a", 0, 0, 0], ["Pu", "1b", 0, 0, 0.5], ["H", "2i", 0.3014, 0.5297, 0.7308], ["Cl", "2i", 0.2545, 0.0866, 0.6425], ["Cl", "2i", 0.2438, 0.6314, 0.4713], ["Cl", "2i", 0.2255, 0.1632, 0.2466], ["Cl", "2i", 0.2978, 0.4818, 0.8763]], "relaxed_in": "r²SCAN+rVV10", "starting_structure": "a calculated one from the Alexandria database"}, "values": {"electron_mass_mₑ": "over 50", "electron_masses_by_direction_mₑ": {"at 11° from b": "over 50", "at 18° from the normal to the bc plane": "over 50", "normal to the ab plane": "over 50"}, "electron_mass_within_layers_mₑ": "over 50", "electron_density_of_states_mass_mₑ": 22, "effective_density_of_conduction_states_at_300_K_per_cm3": 2.6e+21, "conduction_bottom_at": "zone-boundary point k = (0, 0.5, 0.5)", "distance_to_the_next_conduction_band_of_its_spin_eV": 0.19, "distance_to_the_conduction_bottom_of_the_other_spin_eV": 0.55, "hole_mass_mₑ": 5.6, "hole_masses_by_direction_mₑ": {"at 20° from a": 3.1, "at 20° from [1−10]": 5.0, "at 2° from the normal to the ab plane": "over 50"}, "hole_mass_within_layers_mₑ": 7.7, "hole_density_of_states_mass_mₑ": 3.8, "effective_density_of_valence_states_at_300_K_per_cm3": 1.9e+20, "valence_top_at": "zone-boundary point k = (0.5, 0.5, 0)", "distance_to_the_next_valence_band_of_its_spin_eV": 0.06, "distance_to_the_valence_top_of_the_other_spin_eV": 0.21}, "ground_state": {"method": "r²SCAN+rVV10", "program": "dft", "energy_above_hull_meV_per_atom": 45, "magnetic_order": "ferromagnetic", "kind_of_order_is_decided_in_this_method": false}, "notes_on_the_results": {"notes": ["The conduction band comes within 0.02 eV of its bottom at the zone-boundary point k = (0.5, 0.5, 0) too.", "Electrons, whose edge lies at the zone-boundary point k = (0, 0.5, 0.5): 1400 mₑ at 11° from b, 4400 at 18° from the normal to the bc plane and 59000 normal to the ab plane, with a harmonic mean of 3100. Within the layers the mass runs from 1400 mₑ at 2° from b to 34000 at 13° from c, with a harmonic mean of 2700. Their band comes within 0.02 eV of that edge at the zone-boundary point k = (0.5, 0.5, 0), where the gap counts as direct. Their density-of-states mass, that of one band with both spins which would hold as many carriers as all their valleys do, is 21.9 mₑ. At the edge's own wavevector, the next band of its spin lies 0.24 eV higher. Among the states within 0.1 eV of the edge, that vertical distance falls to about 0.19 eV. The other spin's edge lies about 0.55 eV higher.", "Holes, whose edge lies at the zone-boundary point k = (0.5, 0.5, 0): 3.10 mₑ at 20° from a, 5.03 at 20° from [1−10] and 100 at 2° from the normal to the ab plane, with a harmonic mean of 5.65. Within the layers the mass runs from 4.27 mₑ at 3° from b to 37.5 at 14° from c, with a harmonic mean of 7.67. Their density-of-states mass, that of one band with both spins which would hold as many carriers as all their valleys do, is 3.79 mₑ. At the edge's own wavevector, the next band of its spin lies 0.19 eV lower. Among the states within 0.1 eV of the edge, that vertical distance falls to about 0.06 eV. The other spin's edge lies about 0.21 eV lower.", "HSE06 puts the conduction bottom at zone-boundary point k = (0.5, 0, 0), so the electrons' masses may differ from these.", "HSE06 puts the valence top at zone-boundary point k = (0.5, 0, 0), so the holes' masses may differ from these.", "The gap of these bands, 1.14 eV, is well under HSE06's, 2.21, so their edges may be other states than the real ones, or have other shapes.", "The remaining notes are on the crystal's structure and ground state.", "The crystal's relaxation moved far from the starting structure.", "The ground state's moments on plutonium are the spins alone, without the orbital moments that spin–orbit coupling brings. The real moments on plutonium, and their order, may be quite different, or they may vanish.", "The magnetic order is undecided, since the lowest states are too close to rank with confidence.", "The gap depends on the order: in r²SCAN+rVV10 and on the same k-points, another state, with opposed spins and no net moment, has a gap that is 0.10 eV wider."], "on_the_method": {"known_error": "We have no test on magnets or on bands as narrow as its electrons' and holes', whose masses depend strongly on the functional, and whose real carriers often hop as small polarons."}}, "run_times": {"this_property": ["r²SCAN+rVV10 single point with band energies, 5 runs (12 atoms, 120 k-points, spin-polarised): from 3.0 min (bands at 14 k-points) to 3.9 min (bands at 320 k-points) on 16 vCPUs (Intel Xeon), summing to 17 min.", "BoltzTraP2, band interpolation and Boltzmann transport (12 atoms, 13 bands, 357 irreducible k-points): 7 s on 4 vCPUs (AMD EPYC).", "Together these used 4.4 vCPU-hours."]}}